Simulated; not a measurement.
{"formula": "Mn3FeB4", "space_group": "Pm", "property": "magnetic moments under pressure", "method": {"name": "r²SCAN, from cells of slightly less and more volume with the shape and atoms relaxed, at 0 K", "program": "dft", "known_error": "In our tests of r²SCAN on three strongly magnetic metals, the net moment's fall with pressure was within 12% of the measured one in two of them, but three times too small in YFe₂, and in 29 crystals whose d ln m/d ln V was 1 or more, another meta-GGA found no magnetic order in half, and typically differed by a factor of two in the rest."}, "notes": ["Those differ slightly, which adds to the error of any difference between the runs, and can by itself fail a check.", "r²SCAN can give V, Cr or Mn moments that are too large, or that the real metal lacks, and may then make it far too soft. In one test, on ten metals in which a third or more of the atoms were of those elements and had at least 1 μB, three bulk moduli were 24 to 43% below the measured ones, and the rest within 18%.", "The remaining notes are on the crystal's structure and ground state.", "r²SCAN puts the magnetic metals Cr, Fe and Co too low in energy beside many of their compounds, so one that has been made can seem unstable, most of all where that element is among its competing phases.", "r²SCAN can give a metal moments that are too large, or that the real one lacks, and can choose the wrong order."], "values": {"log_moment_slope_with_log_volume": 1.61, "hydrostatic_bulk_modulus_GPa": 228}, "structure": {"cell": {"a": 4.091, "b": 2.943, "c": 5.496, "beta": 90.03}, "sites": [["Mn", "1a", 0, 0, 0], ["Mn", "1a", 0.2561, 0, 0.4961], ["Mn", "1b", 0.4995, 0.5, 0.848], ["Fe", "1b", 0.7565, 0.5, 0.3484], ["B", "1a", 0.4948, 0, 0.1378], ["B", "1a", 0.7616, 0, 0.6402], ["B", "1b", 0.2639, 0.5, 0.2076], ["B", "1b", 0.9944, 0.5, 0.7077]], "relaxed_in": "r²SCAN", "starting_structure": "a calculated one from the Open Quantum Materials Database"}, "ground_state": {"method": "r²SCAN", "program": "dft", "energy_above_hull_meV_per_atom": 3, "magnetic_order": "ferromagnetic"}, "notes_on_the_results": {"notes": ["With 2% less and more volume (steps of 0.02 in ln V), and the shape and atoms relaxed, in the same magnetic order, the pressure changes by +4.87 and −4.26 GPa, which is a bulk modulus of 228 GPa. Each 1% of volume changes a by 0.34%, b by 0.20% and c by 0.45%, and the angles too.", "The integral of the spin density's size, which is 1.22 μB per atom, changes by −3.09% when squeezed and by +3.36% when stretched, so d ln m/d ln V is 1.61. The net moment changes by −0.230 and +0.258 μB per formula unit."]}, "run_times": {"this_property": ["r²SCAN relaxation in a fixed cell, 5 runs (8 atoms, 1,296 k-points, spin-polarised): from 36 s to 45 s (both of those: 3 steps) on 16 vCPUs (AMD EPYC), summing to 3.3 min.", "r²SCAN relaxation in a fixed cell, 2 runs (8 atoms, 1,296 k-points, spin-polarised): 90 s (2 steps) and 2.4 min (3 steps) on 16 vCPUs (AMD EPYC).", "Together these used 1.9 vCPU-hours."]}}